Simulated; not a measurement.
{"formula": "Ba2PdAg3Bi4", "space_group": "P-4m2", "property": "relaxed structure and formation energy", "method": {"name": "r²SCAN+rVV10", "program": "our DFT code"}, "notes": ["A learned potential took the relaxation's first steps, and DFT finished it. No distortion of lower symmetry was looked for, except any that an order of spins or orbitals brings, so the crystal may be unstable against one.", "The hull is built from a list of measured and predicted phases of these elements, in the same method. Most of those were relaxed by a learned potential and then loosely by DFT, which in a few left the potential's cell as it was.", "In our tests the cohesive energies of 22 transition metals missed by 0.4 eV per atom on average, and a compound carries its elements' errors in proportion.", "Without spin–orbit coupling, which lowers free atoms of Tl, Pb, Bi and Po, the cohesive energy is too high.", "The states at the Fermi level are averaged over about 0.1 eV.", "A label such as Ag1 counts that element's sites, in the structure's order.", "The formation energy is relative to bcc Ba, fcc Pd (ferromagnetic in r²SCAN+rVV10, unlike the real metal; the moments lower that metal by about 10 meV per Pd atom), fcc Ag and rhombohedral Bi.", "Our list of phases has no other structure of this formula, so none was compared."], "structure": {"cell": {"a": 4.942, "c": 11.525}, "sites": [["Ba", "2g", 0, 0.5, 0.2361], ["Pd", "1a", 0, 0, 0], ["Ag", "1b", 0.5, 0.5, 0], ["Ag", "2g", 0, 0.5, 0.6371], ["Bi", "1c", 0.5, 0.5, 0.5], ["Bi", "1d", 0, 0, 0.5], ["Bi", "2g", 0, 0.5, 0.8791]], "relaxed_in": "r²SCAN+rVV10", "before_relaxation": {"source": "a calculated one from the Alexandria database", "space_group": "P-4m2", "cell": {"a": 5.027, "c": 11.694}, "sites": [["Ba", "2g", 0, 0.5, 0.2363], ["Pd", "1a", 0, 0, 0], ["Ag", "1b", 0.5, 0.5, 0], ["Ag", "2g", 0, 0.5, 0.6377], ["Bi", "1c", 0.5, 0.5, 0.5], ["Bi", "1d", 0, 0, 0.5], ["Bi", "2g", 0, 0.5, 0.8805]]}}, "values": {"formation_energy_eV_per_atom": -0.497, "energy_above_hull_meV_per_atom": 53, "cohesive_energy_eV_per_atom": 3.36, "band_gap_eV": 0.0, "states_at_fermi_level_per_eV_per_atom": 0.44, "unenhanced_sommerfeld_coefficient_mJ_per_K2_per_mol_of_atoms": 1.04, "density_g_per_cm3": 9.09, "volume_Å3_per_atom": 28.14, "magnetic_order": "none", "formation_energy_with_spin_orbit_eV_per_atom": -0.485, "band_gap_with_spin_orbit_eV": 0.0, "states_at_fermi_level_with_spin_orbit_per_eV_per_atom": 0.33, "dimensions_of_bonding": 3, "is_polar": false, "nearest_neighbours_Å": {"Ag–Bi": 2.79, "Pd–Bi": 2.84, "Ba–Pd": 3.68}, "neighbours": {"Ba": "2 Pd at 3.68 Å, 6 Ag (2 at 3.68 and 4 at 3.79 Å) and 8 Bi (4 at 3.74 and 4 at 3.92 Å) [1 more Bi at 4.11 Å]", "Pd": "4 Bi at 2.84 Å, 4 Ag at 3.49 Å and 4 Ba at 3.68 Å", "Ag1": "4 Bi at 2.84 Å, 4 Pd at 3.49 Å and 4 Ba at 3.68 Å", "Ag2": "5 Bi (1 at 2.79 and 4 at 2.93 Å) and 4 Ba at 3.79 Å", "Bi1 and Bi2": "4 Ag at 2.93 Å, 4 Bi at 3.49 Å and 4 Ba at 3.92 Å [distorted cuboctahedron]", "Bi3": "3 Ag (1 at 2.79 and 2 at 2.84 Å), 2 Pd at 2.84 Å and 4 Ba at 3.74 Å [1 more Ba at 4.11 Å]"}, "lowest_mixture_of_other_formulas": [{"formula": "BaPdBi2", "space_group": "Cmcm", "share_of_atoms": 0.4, "formation_energy_eV_per_atom": -0.762, "structure_is_by_analogy": true}, {"formula": "BaBi2", "space_group": "P2_1/m", "share_of_atoms": 0.3, "formation_energy_eV_per_atom": -0.817, "structure_is_by_analogy": true}, {"formula": "Ag", "share_of_atoms": 0.3}], "energy_above_that_mixture_meV_per_atom": 53}, "notes_on_the_results": {"notes": ["The values with spin–orbit coupling rest on a further run, with no atom moved. All the others leave it out. In our tests on six compounds, our DFT code and VASP differed by 0.01 eV per atom on average in the coupling's effect on the formation energy. The coupling's change in the states at the Fermi level is only rough, above all near a band's edge, since its tetrahedra aren't corrected for the bands' curvature.", "No lower state came from starting with parallel spins."], "on_the_method": {"known_error": "On compounds with a large volume per atom in our tests, it missed measured formation enthalpies by 0.06 eV per atom and volumes by 1.7% on average. Its competing phases and elements may have used any of our builds. Put on one zero, their energies agreed within 0.13 meV per atom in nine of ten, but about one magnetic run in fifty ended in another state."}}, "run_times": {"relaxation_and_ground_state": ["The learned potential PET-MAD, first guess at the structure, which DFT may not use (10 atoms): 13 s on 4 vCPUs (AMD EPYC).", "Our DFT code, r²SCAN+rVV10 single point, 5 runs (10 atoms): from 7 s (147 k-points, light settings) to 17 s (294 k-points) on 4 vCPUs, summing to 64 s.", "Our DFT code, r²SCAN+rVV10 relaxation (10 atoms, 128 k-points, 6 steps): 13 s on 16 vCPUs (AMD EPYC).", "Our DFT code, r²SCAN+rVV10 single point with band energies (10 atoms, 192 k-points, bands at 102 k-points): 12 s on 16 vCPUs (AMD EPYC).", "Our DFT code, r²SCAN+rVV10 single point with density of states (10 atoms, 72 k-points, 576-point k-mesh for the density of states): 9 s on 16 vCPUs (AMD EPYC).", "Our DFT code, r²SCAN+rVV10+SOC single point with density of states (10 atoms, 72 k-points, 576-point k-mesh for the density of states): 37 s on 16 vCPUs (AMD EPYC).", "Together these used 24 vCPU-minutes."]}}